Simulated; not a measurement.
{"formula": "Ag3Cd2RuO6", "space_group": "C2/m", "property": "magnetic ground state among collinear orders", "method": {"name": "r²SCAN", "program": "dft", "known_error": "On insulators without a U in our tests, it told rightly whether a magnet has a net moment or is an antiferromagnet in 124 of 135, missed measured ordered moments by 0.4 μB on average, and gave an order to 9 of 22 that really have none. Its competing phases and elements may have used any of our builds. Put on one zero, their energies agreed within 0.13 meV per atom in nine of ten, but about one magnetic run in fifty ended in another state."}, "notes": ["The moments are spins alone, and a site's is that within a sphere whose radius is about 0.4 of its atom's shortest bond. That holds only a third to three quarters of a 4d or 5d ion's spin.", "A label such as O1 counts that element's sites, in the structure's order."], "caution": "Some of these results are doubtful; see the notes after them.", "structure": {"cell": {"a": 5.681, "b": 9.861, "c": 6.569, "beta": 107.57}, "sites": [["Ag", "2a", 0, 0, 0], ["Ag", "4g", 0, 0.3504, 0], ["Cd", "4h", 0, 0.1666, 0.5], ["Ru", "2d", 0, 0.5, 0.5], ["O", "4i", 0.151, 0, 0.3285], ["O", "8j", 0.084, 0.3553, 0.3292]], "relaxed_in": "r²SCAN", "starting_structure": "a calculated one from the Alexandria database"}, "values": {"magnetic_order": "antiferromagnetic", "kind_of_order_is_decided_in_this_method": true, "net_moment_μB_per_formula_unit": 0.0, "site_moments_μB": {"Ru": [1.59, -1.59], "O1": [0.08, -0.08], "O2": [0.06, -0.06]}, "list_of_orders": [{"order": "the ground state's order (spins opposed in none of the Ru–Ru pairs at 5.68 Å, all at 5.70 Å and all at 6.57 Å)", "energy_meV_per_magnetic_atom": -34}, {"order": "spins opposed in all of the Ru–Ru pairs at 5.68 Å, half at 5.70 Å and all at 6.57 Å", "energy_meV_per_magnetic_atom": -34}, {"order": "spins opposed in none of the Ru–Ru pairs at 5.68 Å, all at 5.70 Å and none at 6.57 Å", "energy_meV_per_magnetic_atom": -28}, {"order": "spins opposed in all of the Ru–Ru pairs at 5.68 Å, half at 5.70 Å and none at 6.57 Å", "energy_meV_per_magnetic_atom": -28}, {"order": "parallel spins", "energy_meV_per_magnetic_atom": 0}]}, "ground_state": {"method": "r²SCAN", "program": "dft", "energy_above_hull_meV_per_atom": 0}, "notes_on_the_results": {"notes": ["By their coarse meshes of k-points, the list's energies can be several meV off.", "Spins are opposed in 2/3 of the Ru–Ru pairs at 5.69 Å and in all at 6.57 Å.", "This is the lowest state found from seven collinear starts. The list's distances and energies, per Ru, are from rougher runs with fewer k-points, on the structure relaxed from parallel spins. With the two compared states relaxed and with the full k-points, this state lies 35 meV per Ru below parallel spins. The list leaves out further states, from −15.0 up.", "By our own fit to the orders' energies, the Ru–Ru pairs at 5.68 Å favour opposed spins, yet this order has them parallel. So a non-collinear order, which this search leaves out, may be lower.", "Without a U, the gap in r²SCAN of a compound with moments on an open d shell can be several times too narrow.", "The ground state leaves out spin–orbit coupling, which is strong on Ru, and can change or remove the moments, and with them the order and any gap."]}}